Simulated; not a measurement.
{"formula": "CuAlBr2Cl2", "space_group": "C2", "property": "spin–orbit splittings at the band edges", "method": {"name": "r²SCAN with spin–orbit coupling", "program": "dft", "known_error": "In our tests on 11 semiconductors with no atom heavier than tellurium, r²SCAN's split-off energies were typically 5% under the measured ones (in Carrier and Wei, arXiv:cond-mat/0403409), while its gaps are usually too narrow, and its spin splittings have had only one test against measurement (Sakano et al., arXiv:1205.3005)."}, "notes": ["The bands, and so the gap, were made self-consistent with spin–orbit coupling, with no atom moved.", "Coordinates of k are in the reciprocal axes of the conventional cell.", "The remaining notes are on the crystal's structure and ground state.", "r²SCAN binds monovalent Cu in halides too weakly against divalent Cu and the metal, by 0.3 to 0.5 eV for each Cu atom in our tests against measurement. So it makes the real CuCl, CuBr and CuI unstable, and halides with less Cu too stable.", "r²SCAN+rVV10 puts Cu's and Ag's filled d levels too high, so such a compound's gap is typically 1 to 2 eV too narrow, and can close."], "values": {"r²SCAN_gap_without_the_coupling_eV": 3.06, "r²SCAN_gap_with_the_coupling_eV": 3.04, "valence_top_at": "zone-boundary point k = (0, 0, 0.5)", "conduction_bottom_at": "Γ", "valence_spin_splitting_meV": 0, "valence_spin_splitting_coefficient_α_eV_Å": 0.07, "conduction_spin_splitting_meV": 0, "conduction_spin_splitting_coefficient_α_eV_Å": "under 0.05"}, "measured": ["Measured on CuAlBr2Cl2 (alloy, P-42c): optical gap 4.39 eV (diffuse reflectance onset)."], "structure": {"cell": {"a": 7.816, "b": 10.26, "c": 5.465, "beta": 135.25}, "sites": [["Cu", "2a", 0, 0, 0], ["Al", "2b", 0, 0.7598, 0.5], ["Br", "4c", 0.2396, 0.6325, 0.9956], ["Cl", "4c", 0.2314, 0.8779, 0.5055]], "relaxed_in": "r²SCAN+rVV10", "starting_structure": "a calculated one from the Open Quantum Materials Database"}, "ground_state": {"method": "r²SCAN+rVV10", "program": "dft", "energy_above_hull_meV_per_atom": 26, "magnetic_order": "none"}, "notes_on_the_results": {"notes": ["Without the coupling, neither edge is a threefold level that lies clear of the other bands, so no split-off energy is given.", "Spins at the valence edge: the band's two branches lie within 1 meV of each other. Near the zone-boundary point k = (0, 0, 0.5) they part by 2αk, with a linear coefficient α of 0.07 eV Å roughly along [3 0 1], under 0.05 along [0 1 0], and next to nothing at right angles to both. The spins turn the opposite way to k as k goes round the point, in Dresselhaus's pattern. Their component along any one axis makes up at most 83% of their squared length, with each direction of k weighted by its splitting squared. But the spin–orbit field that splits the branches keeps less to one axis than the spins do, since they follow it more fully along some axes than along others. The field's share, which is the largest α² over the sum of α² along α's three principal axes, is 79%, and counts as the overall share. Rashba's pattern makes up 0% of the spins' squared length, with the same weights.", "Spins at the conduction edge: the band's two branches lie within 1 meV of each other. Near Γ they have no splitting that is linear in k, or one with a coefficient under 0.05 eV Å. The fit gives about 0.020, which is too small to be resolved here."]}, "run_times": {"this_property": ["r²SCAN single point, 2 runs (6 atoms): 9 s (60 k-points) and 16 s (245 k-points) on 4 vCPUs (Intel Xeon).", "r²SCAN single point with band energies, 2 runs (6 atoms, 60 k-points): 9 s (bands at 23 k-points) and 20 s (bands at 124 k-points) on 4 vCPUs (Intel Xeon).", "r²SCAN+SOC single point with band energies (6 atoms, 60 k-points, with a search for the band edges over many further k-points): 28 s on 16 vCPUs (Intel Xeon).", "Together these used 11 vCPU-minutes."]}}